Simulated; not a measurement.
{"material": "Ag(111) on VN(110) (rock salt structure)", "family": "metal films on conducting carbides and nitrides", "design": {"metal": "Ag(111)", "substrate": "VN(110)"}, "interface": "Ag(111) on VN(110) (rock salt structure)", "metal_structure": "fcc", "model": "A clean film on a clean face, at 0 K. It is strained to a common cell with at least six of its atoms to a layer, and never to a smaller one or a multiple of that, even where the two lattices match, so it usually meets the face at many different sites. The work of adhesion is the work to part them, or twice the metal's surface energy if that is less. The contact angle follows from it by the Young–Dupré equation.", "method": "r²SCAN+rVV10 with PAW at 450 eV, in the DFT code. The learned potential PET-MAD searched for the face's reconstruction and the film's placing, and DFT relaxed the lowest that it found, with the ceramic's lower half held and the film's outer layers rigid. There is no dipole correction. Each material's crystal and surface energy, and an insulator's band edges, were calculated once beforehand, and aren't among this design's timed runs.", "check_against_measurements": {"summary": "The work of adhesion was compared with published wetting, mostly read at second hand (Samsonov 1980, Xiao 1996, Nicholas 1998, Frage 2002, and others). Nearly all is of liquid drops, whose works were divided by 0.78, the median ratio of the liquids' measured tensions to the calculated surface energies. Only six pairs on these crystals were scored, too few for a verdict. Changes between Ag, Cu, Co and Ni on TiN were 0.89 J/m² off, against 1.68 for predicting none. The one change of substrate was 2.7 J/m² off, against a single doubtful angle for Co on ZrN, so the least change is supported only for a change of metal. On TiN and TiC, Ag, Cu, Co and Sn came out 0.5 to 1.2 J/m² too high. Pairs that reacted in the laboratory or were disputed were left out, though some are allowed here, such as Co on TiC. The angle was not scored, and the height is unchecked. Those six are all on the rock salt structure. Two that were found later, Cu on Mo₂C and Ag on Ti₂SnC, were missed by 0.1 and 0.2 J/m². The second was calculated to wet fully, so its value is just twice silver's surface energy. The other structures are unchecked, as are films of Sb, Bi and compounds.", "properties": {"work of adhesion": {"bar": "missed, with an error in a change of 1.30 J/m² where at most 0.45 was allowed, on 4 independent changes where 8 were needed", "least_change_taken_as_resolved": "1.5 J/m²"}}}, "work_of_adhesion_J_per_m2": 2.04, "work_to_part_J_per_m2": 2.04, "work_to_part_before_sides_relax_J_per_m2": 2.11, "work_to_part_by_PET_MAD_J_per_m2": 1.42, "given_back_as_sides_relax_J_per_m2": {"film": 0.01, "ceramic": 0.05}, "contact_angle_degrees": 49, "metal_surface_energy_J_per_m2": 1.24, "ceramic_surface_energy_mean_of_both_faces_J_per_m2": 2.5, "first_layer_above_highest_ceramic_atom_angstrom": 2.24, "first_layer_to_nearest_ceramic_atom": {"Ag–V": {"least_angstrom": 2.7, "mean_angstrom": 2.89, "film_atoms": 10, "film_atoms_near_the_least": 8, "near_means_within_angstrom": 0.35}, "Ag–N": {"least_angstrom": 2.29, "mean_angstrom": 2.74, "film_atoms": 10, "film_atoms_near_the_least": 3, "near_means_within_angstrom": 0.35}}, "in_the_top_angstrom_of_a_cell_of_the_bare_face": "1 N and 1 V", "area_angstrom2": 71.1, "film_principal_strains": [0.0043, -0.016], "angle_as_laid_between_film_shortest_in_plane_bond_and_face_shortest_repeat_degrees": 25.2, "k_mesh": [5, 2, 1], "structure_relaxed_by_PET_MAD": {"cell_angstrom": [[2.894, 4.093, 0.0], [-11.576, 8.185, 0.0], [0.0, 0.0, 27.768]], "elements": ["V", "V", "V", "V", "V", "V", "N", "N", "N", "N", "N", "N", "V", "V", "V", "V", "V", "V", "N", "N", "N", "N", "N", "N", "V", "V", "V", "V", "V", "V", "N", "N", "N", "N", "N", "N", "V", "V", "V", "V", "V", "V", "N", "N", "N", "N", "N", "N", "V", "V", "V", "V", "V", "V", "N", "N", "N", "N", "N", "N", "V", "V", "V", "V", "V", "V", "N", "N", "N", "N", "N", "N", "Ag", "Ag", "Ag", "Ag", "Ag", "Ag", "Ag", "Ag", "Ag", "Ag", "Ag", "Ag", "Ag", "Ag", "Ag", "Ag", "Ag", "Ag", "Ag", "Ag", "Ag", "Ag", "Ag", "Ag", "Ag", "Ag", "Ag", "Ag", "Ag", "Ag", "Ag", "Ag", "Ag", "Ag", "Ag", "Ag", "Ag", "Ag", "Ag", "Ag"], "positions_angstrom": [[-7.231, 10.233, 5.753], [-4.337, 6.14, 5.753], [-7.231, 6.14, 5.753], [-1.443, 6.14, 5.753], [-10.125, 10.233, 5.753], [-1.443, 2.047, 5.753], [-7.23, 8.187, 5.5], [-4.336, 4.094, 5.5], [-4.336, 8.187, 5.5], [-1.442, 4.094, 5.5], [-10.124, 8.187, 5.5], [1.452, 4.094, 5.5], [-8.674, 8.182, 6.801], [-5.78, 4.089, 6.801], [-5.78, 8.182, 6.801], [-2.886, 4.089, 6.801], [-11.568, 8.182, 6.801], [0.008, 4.089, 6.801], [-8.679, 10.228, 6.971], [-5.785, 6.136, 6.971], [-5.785, 10.228, 6.971], [-2.891, 6.136, 6.971], [0.003, 2.043, 6.971], [0.003, 6.136, 6.971], [-7.235, 10.232, 8.432], [-4.341, 6.139, 8.432], [-7.235, 6.139, 8.432], [-1.447, 6.139, 8.432], [1.447, 2.046, 8.432], [-1.447, 2.046, 8.432], [-7.235, 8.185, 8.432], [-4.341, 4.093, 8.432], [-4.341, 8.185, 8.432], [-1.447, 4.093, 8.432], [-10.129, 8.185, 8.432], [1.447, 4.093, 8.432], [-8.699, 8.37, 9.798], [-5.808, 4.276, 9.802], [-5.77, 8.324, 9.83], [-2.889, 4.212, 9.832], [0.02, 0.143, 9.832], [-0.008, 4.279, 9.796], [-8.683, 10.34, 9.886], [-5.786, 6.246, 9.886], [-8.684, 6.243, 9.892], [-2.893, 6.237, 9.895], [-0.004, 2.153, 9.896], [-2.894, 2.151, 9.887], [-7.204, 10.321, 11.488], [-4.295, 6.224, 11.5], [-7.274, 6.216, 11.48], [-1.512, 6.226, 11.5], [1.394, 2.124, 11.493], [-1.391, 2.135, 11.504], [-7.238, 8.275, 11.293], [-4.353, 4.184, 11.31], [-4.34, 8.271, 11.309], [-1.444, 4.185, 11.321], [-10.12, 8.274, 11.309], [1.451, 4.182, 11.308], [-8.667, 8.34, 12.582], [-2.907, 8.369, 12.584], [-5.801, 8.259, 12.584], [-2.904, 4.113, 12.588], [2.907, 4.133, 12.583], [0.01, 4.293, 12.58], [-8.69, 10.327, 12.783], [-5.789, 6.254, 12.784], [-5.789, 10.334, 12.796], [-2.894, 6.229, 12.814], [-0.002, 2.157, 12.813], [-0.004, 6.245, 12.801], [-4.329, 12.418, 15.139], [-4.611, 9.51, 15.092], [-6.654, 14.035, 15.086], [-6.934, 11.246, 15.094], [-8.981, 15.681, 15.174], [-9.303, 12.795, 15.202], [-11.24, 17.348, 15.172], [-11.559, 14.464, 15.138], [-13.565, 19.001, 15.083], [-13.81, 16.143, 15.204], [-6.261, 9.681, 17.499], [-3.663, 10.895, 17.499], [-8.58, 11.285, 17.513], [-5.98, 12.534, 17.505], [-10.907, 12.948, 17.542], [-8.286, 14.168, 17.52], [-13.207, 14.591, 17.544], [-10.618, 15.802, 17.526], [-15.536, 16.223, 17.5], [-12.917, 17.48, 17.534], [-5.319, 11.014, 19.915], [-5.608, 8.149, 19.915], [-7.634, 12.651, 19.915], [-7.924, 9.786, 19.915], [-9.95, 14.288, 19.915], [-10.239, 11.423, 19.915], [-12.265, 15.925, 19.915], [-12.554, 13.06, 19.915], [-14.58, 17.562, 19.915], [-14.869, 14.697, 19.915], [-4.354, 12.378, 22.268], [-4.644, 9.513, 22.268], [-6.67, 14.015, 22.268], [-6.959, 11.15, 22.268], [-8.985, 15.652, 22.268], [-9.274, 12.787, 22.268], [-11.3, 17.289, 22.268], [-11.589, 14.424, 22.268], [-13.615, 18.926, 22.268], [-13.905, 16.061, 22.268]]}, "structure_relaxed_by_DFT": {"cell_angstrom": [[2.894, 4.093, 0.0], [-11.576, 8.185, 0.0], [0.0, 0.0, 27.768]], "elements": ["V", "V", "V", "V", "V", "V", "N", "N", "N", "N", "N", "N", "V", "V", "V", "V", "V", "V", "N", "N", "N", "N", "N", "N", "V", "V", "V", "V", "V", "V", "N", "N", "N", "N", "N", "N", "V", "V", "V", "V", "V", "V", "N", "N", "N", "N", "N", "N", "V", "V", "V", "V", "V", "V", "N", "N", "N", "N", "N", "N", "V", "V", "V", "V", "V", "V", "N", "N", "N", "N", "N", "N", "Ag", "Ag", "Ag", "Ag", "Ag", "Ag", "Ag", "Ag", "Ag", "Ag", "Ag", "Ag", "Ag", "Ag", "Ag", "Ag", "Ag", "Ag", "Ag", "Ag", "Ag", "Ag", "Ag", "Ag", "Ag", "Ag", "Ag", "Ag", "Ag", "Ag", "Ag", "Ag", "Ag", "Ag", "Ag", "Ag", "Ag", "Ag", "Ag", "Ag"], "positions_angstrom": [[-7.231, 10.233, 5.753], [-4.337, 6.14, 5.753], [-7.231, 6.14, 5.753], [-1.443, 6.14, 5.753], [-10.125, 10.233, 5.753], [-1.443, 2.047, 5.753], [-7.23, 8.187, 5.5], [-4.336, 4.094, 5.5], [-4.336, 8.187, 5.5], [-1.442, 4.094, 5.5], [-10.124, 8.187, 5.5], [1.452, 4.094, 5.5], [-8.674, 8.182, 6.801], [-5.78, 4.089, 6.801], [-5.78, 8.182, 6.801], [-2.886, 4.089, 6.801], [-11.568, 8.182, 6.801], [0.008, 4.089, 6.801], [-8.679, 10.228, 6.971], [-5.785, 6.136, 6.971], [-5.785, 10.228, 6.971], [-2.891, 6.136, 6.971], [0.003, 2.043, 6.971], [0.003, 6.136, 6.971], [-7.235, 10.232, 8.432], [-4.341, 6.139, 8.432], [-7.235, 6.139, 8.432], [-1.447, 6.139, 8.432], [1.447, 2.046, 8.432], [-1.447, 2.046, 8.432], [-7.235, 8.185, 8.432], [-4.341, 4.093, 8.432], [-4.341, 8.185, 8.432], [-1.447, 4.093, 8.432], [-10.129, 8.185, 8.432], [1.447, 4.093, 8.432], [-8.683, 8.317, 9.822], [-5.793, 4.222, 9.82], [-5.785, 8.073, 9.819], [-2.894, 3.968, 9.826], [-0.004, -0.119, 9.815], [0.003, 4.22, 9.821], [-8.683, 10.236, 9.902], [-5.786, 6.143, 9.9], [-8.682, 6.143, 9.872], [-2.894, 6.138, 9.87], [0.002, 2.047, 9.872], [-2.895, 2.051, 9.9], [-7.197, 10.227, 11.471], [-4.307, 6.146, 11.476], [-7.269, 6.163, 11.474], [-1.491, 6.147, 11.476], [1.411, 2.055, 11.484], [-1.413, 2.056, 11.475], [-7.235, 8.191, 11.314], [-4.35, 4.097, 11.316], [-4.345, 8.194, 11.312], [-1.447, 4.099, 11.324], [-10.128, 8.191, 11.312], [1.452, 4.097, 11.317], [-8.678, 8.356, 12.601], [-2.906, 8.384, 12.588], [-5.792, 8.036, 12.6], [-2.906, 3.927, 12.586], [2.905, 3.899, 12.586], [0.006, 4.291, 12.584], [-8.688, 10.226, 12.862], [-5.781, 6.162, 12.861], [-5.786, 10.239, 12.706], [-2.891, 6.131, 12.705], [-0.007, 2.059, 12.693], [-0.002, 6.153, 12.852], [-4.327, 12.383, 15.104], [-4.627, 9.486, 15.004], [-6.642, 14.03, 15.09], [-6.926, 11.225, 15.037], [-8.964, 15.67, 15.134], [-9.285, 12.792, 15.139], [-11.243, 17.327, 15.087], [-11.547, 14.452, 15.136], [-13.556, 18.97, 15.088], [-13.815, 16.11, 15.168], [-6.259, 9.668, 17.43], [-3.666, 10.87, 17.447], [-8.57, 11.275, 17.463], [-5.968, 12.52, 17.461], [-10.89, 12.944, 17.488], [-8.281, 14.158, 17.47], [-13.209, 14.57, 17.486], [-10.609, 15.794, 17.473], [-15.531, 16.215, 17.454], [-12.908, 17.466, 17.478], [-5.318, 11.005, 19.828], [-5.607, 8.14, 19.828], [-7.633, 12.642, 19.828], [-7.922, 9.777, 19.828], [-9.948, 14.279, 19.828], [-10.237, 11.414, 19.828], [-12.263, 15.916, 19.828], [-12.553, 13.052, 19.828], [-14.578, 17.554, 19.828], [-14.868, 14.689, 19.828], [-4.353, 12.37, 22.181], [-4.642, 9.505, 22.181], [-6.668, 14.007, 22.181], [-6.958, 11.142, 22.181], [-8.983, 15.644, 22.181], [-9.273, 12.779, 22.181], [-11.298, 17.281, 22.181], [-11.588, 14.416, 22.181], [-13.614, 18.918, 22.181], [-13.903, 16.053, 22.181]]}, "run_times": ["search of a film's placings with PET-MAD (112 atoms): 67 s on 16 vCPUs (AMD EPYC).", "r²SCAN+rVV10 relaxation of a slab, 5 runs (40 to 112 atoms): 42 to 1,196 s each on 16 vCPUs (AMD EPYC, Intel Xeon)."]}